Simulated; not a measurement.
{"formula": "Cs3Ca2MgCl9", "space_group": "P-3m1", "property": "phonon spectrum", "method": {"name": "harmonic phonons by finite displacements in r²SCAN+rVV10", "program": "The DFT code for the forces and phonopy 4.13 for the interpolation, with our own scripts for the force constants and sums", "known_error": "In our tests of r²SCAN on insulators without moments, the highest optical frequency at Γ, without any longitudinal shift, was typically 1.3% from the measured one (91 crystals) and the entropy at 298 K 1.2% (62), with nine in ten within about 6 and 4%, but one soft polar mode was 30% too low."}, "notes": ["The force constants are from frozen waves at 4 distinct wavevectors, on a superlattice that is at least 14 Å across.", "The LO–TO splitting is from Born charges and ε∞ found by perturbation theory with r²SCAN.", "The optical frequencies at Γ are without the shift of the longitudinal modes.", "The sums over the modes are given whether or not the crystal survives to each temperature, and leave out anharmonicity and thermal expansion.", "An instability between the calculated wavevectors could be missed, as could a weak one to a uniform strain.", "The Debye temperature is that of a Debye spectrum with the same mean frequency, and can lie far from the usual one, which rests on the sound waves.", "The dispersion's lines are in the reciprocal axes of the conventional cell, and run from Γ up to the wave that doubles the primitive cell. A point with * is interpolated, which is least sure for the lowest branches, and can make a real mode imaginary. At ζ = 0 the longitudinal modes have their shift for that direction.", "The remaining notes are on the crystal's structure and ground state.", "The gap of a halide in r²SCAN+rVV10 is typically 25 to 35% too narrow, by our tests."], "values": {"has_imaginary_modes": false, "highest_frequency_cm-1": 330, "optical_frequencies_at_gamma_cm-1": [49, 49, 50, 50, 51, 54, 56, 57, 59, 59, 63, 63, 67, 68, 68, 93, 93, 95, 118, 118, 124, 125, 125, 125, 134, 134, 138, 171, 171, 201, 206, 206, 217, 243, 243, 264, 264, 277, 277, 277, 304, 313], "highest_longitudinal_frequency_at_gamma_cm-1": 330, "frequencies_at_zone_boundary_cm-1": {"A": [36, 36, 39, 39, 39, 39, 39, 50, 51, 52, 52, 53, 72, 72, 73, 79, 79, 93, 99, 99, 102, 102, 103, 103, 130, 130, 135, 136, 136, 153, 157, 157, 174, 206, 206, 251, 251, 251, 270, 270, 271, 271, 284, 323, 327], "M": [42, 43, 44, 45, 45, 48, 53, 53, 54, 55, 70, 71, 75, 78, 80, 84, 96, 96, 98, 100, 101, 102, 103, 110, 120, 120, 125, 130, 139, 143, 156, 163, 188, 207, 214, 250, 250, 252, 266, 269, 270, 276, 276, 312, 314], "L": [45, 46, 47, 48, 48, 48, 54, 54, 59, 61, 63, 66, 68, 72, 72, 80, 82, 96, 96, 97, 109, 110, 114, 119, 121, 122, 124, 125, 132, 139, 157, 172, 195, 207, 216, 243, 248, 257, 263, 268, 270, 276, 277, 307, 312]}, "dispersion_cm-1": {"(ζ, 0, 0)": {"ζ = 0": [0, 0, 0, 49, 49, 50, 50, 51, 54, 56, 57, 59, 59, 63, 63, 67, 68, 76, 93, 93, 95, 118, 118, 124, 125, 125, 134, 134, 138, 151, 171, 171, 201, 206, 207, 217, 243, 243, 264, 264, 277, 277, 304, 313, 329], "ζ = 1/4*": [29, 30, 44, 46, 48, 49, 50, 53, 53, 54, 61, 67, 68, 72, 73, 75, 75, 90, 90, 98, 100, 113, 113, 114, 126, 127, 131, 134, 139, 140, 163, 165, 174, 207, 224, 234, 246, 252, 264, 265, 273, 275, 297, 306, 325], "ζ = 1/2": [42, 43, 44, 45, 45, 48, 53, 53, 54, 55, 70, 71, 75, 78, 80, 84, 96, 96, 98, 100, 101, 102, 103, 110, 120, 120, 125, 130, 139, 143, 156, 163, 188, 207, 214, 250, 250, 252, 266, 269, 270, 276, 276, 312, 314]}, "(ζ, ζ, 0)": {"ζ = 0": [0, 0, 0, 49, 49, 50, 50, 51, 54, 56, 57, 59, 59, 63, 63, 67, 68, 76, 93, 93, 95, 118, 118, 124, 125, 125, 134, 134, 138, 151, 171, 171, 201, 206, 207, 217, 243, 243, 264, 264, 277, 277, 304, 313, 329], "ζ = 1/3*": [45, 46, 47, 47, 47, 47, 55, 55, 55, 60, 63, 63, 77, 81, 81, 93, 93, 93, 96, 96, 100, 100, 103, 106, 116, 122, 122, 135, 135, 135, 177, 177, 196, 207, 216, 216, 246, 246, 261, 277, 277, 277, 301, 303, 303], "ζ = 1/2": [42, 43, 44, 45, 45, 48, 53, 53, 54, 55, 70, 71, 75, 78, 80, 84, 96, 96, 98, 100, 101, 102, 103, 110, 120, 120, 125, 130, 139, 143, 156, 163, 188, 207, 214, 250, 250, 252, 266, 269, 270, 276, 276, 312, 314]}, "(0, 0, ζ)": {"ζ = 0": [0, 0, 0, 49, 49, 50, 50, 51, 54, 56, 57, 59, 59, 63, 63, 68, 68, 76, 93, 93, 95, 118, 118, 124, 125, 125, 134, 134, 138, 152, 171, 171, 201, 206, 206, 218, 243, 243, 264, 264, 277, 277, 304, 313, 330], "ζ = 1/4*": [22, 22, 34, 45, 45, 45, 46, 46, 51, 52, 52, 54, 68, 70, 70, 73, 73, 81, 94, 95, 95, 113, 113, 118, 127, 127, 135, 135, 136, 152, 164, 164, 184, 206, 206, 237, 247, 247, 265, 265, 275, 275, 294, 319, 329], "ζ = 1/2": [36, 36, 39, 39, 39, 39, 39, 50, 51, 52, 52, 53, 72, 72, 73, 79, 79, 93, 99, 99, 102, 102, 103, 103, 130, 130, 135, 136, 136, 153, 157, 157, 174, 206, 206, 251, 251, 251, 270, 270, 271, 271, 284, 323, 327]}}, "density_of_states": {"bin_width_cm-1": 20, "percent_of_modes": [0, 2, 21, 11, 9, 9, 12, 2, 4, 1, 3, 3, 5, 9, 3, 3, 1]}, "mean_frequency_cm-1": 137, "mean_frequency_by_element_cm-1": {"Cs": 52, "Ca": 202, "Mg": 236, "Cl": 140}, "debye_temperature_of_the_mean_frequency_K": 263, "widest_gap_cm-1": 0, "zero_point_energy_meV_per_atom": 25.5, "vibrational_free_energy_meV_per_atom": {"50 K": 24, "100 K": 18, "200 K": -8, "298 K": -45, "600 K": -203, "1000 K": -471}, "vibrational_entropy_J_per_K_mol_atoms": {"50 K": 7.3, "100 K": 17.4, "200 K": 31.6, "298 K": 40.9, "600 K": 57.9, "1000 K": 70.5}, "isochoric_heat_capacity_J_per_K_mol_atoms": {"50 K": 11.1, "100 K": 17.9, "200 K": 22.5, "298 K": 23.8, "600 K": 24.6, "1000 K": 24.8}, "isochoric_specific_heat_at_298_K_J_per_g_K": 0.434, "mean_on_site_force_constant_N_per_m": {"Cs": 23, "Ca": 109, "Mg": 85, "Cl": 53}, "rms_displacement_along_one_axis_at_298_K_Å": {"Cs": 0.154, "Ca": 0.101, "Mg": 0.106, "Cl": 0.155}, "rms_displacement_along_one_axis_at_0_K_Å": {"Cs": 0.051, "Ca": 0.051, "Mg": 0.059, "Cl": 0.067}, "rms_displacement_by_axis_at_298_K_Å": {"Cs": {"c": 0.154, "perpendicular to c": 0.153}, "Ca": {"c": 0.1, "perpendicular to c": 0.101}, "Mg": {"c": 0.107, "perpendicular to c": 0.106}, "Cl": {"c": 0.155, "perpendicular to c": 0.155}}}, "structure": {"cell": {"a": 7.421, "c": 9.1}, "sites": [["Cs", "1a", 0, 0, 0], ["Cs", "2d", "1/3", "2/3", 0.3333], ["Ca", "2d", "1/3", "2/3", 0.8232], ["Mg", "1b", 0, 0, 0.5], ["Cl", "3e", 0.5, 0, 0], ["Cl", "6i", 0.1595, 0.8405, 0.658]], "relaxed_in": "r²SCAN+rVV10", "starting_structure": "a calculated one from the Alexandria database"}, "ground_state": {"method": "r²SCAN+rVV10", "program": "dft", "energy_above_hull_meV_per_atom": 1, "magnetic_order": "none"}, "notes_on_the_results": {"notes": ["The zone's boundary is listed only where a wave doubles the cell. The softest mode there has 70% of its kinetic energy on Cs and 26% on Cl, and moves the atoms mostly perpendicular to c. Cs moves furthest.", "The spectrum has no gap wider than 6 cm⁻¹."]}, "run_times": {"this_property": ["r²SCAN+rVV10 single point (15 atoms, 48 k-points): 20 s on 4 vCPUs (Intel Xeon).", "r²SCAN+rVV10 single point, 56 runs: from 10 s (15 atoms, 48 k-points) to 75 s (30 atoms, 24 k-points) on 16 vCPUs (Intel Xeon), summing to 23 min.", "r²SCAN DFPT permittivity and Born charges with their ground state (15 atoms, 18 k-points, further k-points of its own for the field's response): 14 s on 16 vCPUs (Intel Xeon).", "phonopy, phonon spectrum and thermal properties from given force constants (15 atoms): 6 s on 4 vCPUs (Intel Xeon).", "phonopy, phonon density of states from given force constants (15 atoms): 3 s on 4 vCPUs (Intel Xeon).", "phonopy, phonon dispersion from given force constants (15 atoms): 1 s on 4 vCPUs (Intel Xeon).", "Together these used 6.3 vCPU-hours."]}}